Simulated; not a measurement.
{"formula": "Si2Se3S", "space_group": "Cm", "property": "Raman spectrum", "method": {"name": "harmonic modes at Γ, from force constants by displacements in r²SCAN+rVV10, and Born charges and Raman tensors by perturbation theory in r²SCAN, with Placzek's formula for a powder's areas at 532 nm and 300 K, off resonance", "program": "The DFT code, with our own scripts for the modes, their symmetries and their areas", "known_error": "In our tests on 40 insulators, half of 110 measured Raman lines were met within 1.4%, and nine in ten within 7%; the line of largest area was the one that is measured strongest in 8 of 10 crystals (whose spectra we took from memory), and no efficiency was set against a measured one."}, "notes": ["Strongest means of largest area. Widths aren't calculated, and a narrow line may stand taller.", "Only a few kinds of bond are examined in naming a mode's motion, so it may also stretch others.", "Stability away from Γ wasn't calculated.", "The remaining notes are on the crystal's structure and ground state.", "The gap in r²SCAN+rVV10 is typically 20 to 30% too narrow, by our tests."], "caution": "Some of these results are doubtful; see the notes after them.", "structure": {"cell": {"a": 11.293, "b": 5.759, "c": 5.856, "beta": 121.02}, "sites": [["Si", "4b", 0, 0.2467, 0], ["Se", "2a", 0.1249, 0, 0.3472], ["Se", "2a", 0.3727, 0, 0.0863], ["Se", "2a", 0.6225, 0, 0.9012], ["S", "2a", 0.8865, 0, 0.6876]], "relaxed_in": "r²SCAN+rVV10", "starting_structure": "a calculated one from the Open Quantum Materials Database"}, "values": {"lines_allowed_by_symmetry": 15, "strongest_line_cm-1": 297, "strongest_line_percent_of_area": 37, "strongest_line_efficiency_1e-9_per_cm_per_sr": 1000, "total_efficiency_1e-9_per_cm_per_sr": 2700, "lines": [{"frequency_cm-1": 55, "symmetry": "A′", "area_percent_of_strongest": 5, "kinetic_energy_and_motion": "Se 89%"}, {"frequency_cm-1": 93, "symmetry": "A′", "area_percent_of_strongest": 40, "kinetic_energy_and_motion": "Se 88%"}, {"frequency_cm-1": 120, "symmetry": "A′", "area_percent_of_strongest": 4, "kinetic_energy_and_motion": "Se 79%"}, {"frequency_cm-1": 120, "symmetry": "A″", "area_percent_of_strongest": 30, "kinetic_energy_and_motion": "Se 80%, Si 19%"}, {"frequency_cm-1": 136, "symmetry": "A″", "area_percent_of_strongest": 14, "kinetic_energy_and_motion": "Se 57%, Si 25%, S 17%"}, {"frequency_cm-1": 148, "symmetry": "A′", "area_percent_of_strongest": 4, "kinetic_energy_and_motion": "S 66%, Se 32%"}, {"frequency_cm-1": 220, "symmetry": "A′", "area_percent_of_strongest": 55, "kinetic_energy_and_motion": "Se 87%"}, {"frequency_cm-1": 243, "symmetry": "A″", "area_percent_of_strongest": "<1", "kinetic_energy_and_motion": "Se 54%, S 29%, Si 17%"}, {"frequency_cm-1": 297, "symmetry": "A′", "area_percent_of_strongest": 100, "kinetic_energy_and_motion": "Se 46%, S 38%, Si 15%"}, {"frequency_cm-1": 347, "symmetry": "A″", "area_percent_of_strongest": 6, "kinetic_energy_and_motion": "Si 81%, Se 19%; stretches Si–Se"}, {"frequency_cm-1": 366, "symmetry": "A″", "area_percent_of_strongest": 1, "kinetic_energy_and_motion": "Si 80%, Se 16%; stretches Si–Se"}, {"frequency_cm-1": 432, "symmetry": "A″", "area_percent_of_strongest": "<1", "kinetic_energy_and_motion": "Si 60%, S 39%; stretches Si–S"}, {"frequency_cm-1": 463, "symmetry": "A′", "area_percent_of_strongest": "<1", "kinetic_energy_and_motion": "Si 78%, Se 21%; stretches Si–Se"}, {"frequency_cm-1": 498, "symmetry": "A′", "area_percent_of_strongest": 3, "kinetic_energy_and_motion": "Si 81%; stretches Si–Se"}, {"frequency_cm-1": 561, "symmetry": "A′", "area_percent_of_strongest": 4, "kinetic_energy_and_motion": "Si 67%, S 31%; stretches Si–S"}], "optical_modes_by_where_symmetry_allows_them": {"Raman and infrared": "9A′ + 6A″"}, "mean_electronic_permittivity": 4.55}, "ground_state": {"method": "r²SCAN+rVV10", "program": "dft", "energy_above_hull_meV_per_atom": 17, "magnetic_order": "none"}, "notes_on_the_results": {"notes": ["In the vibration at 297 cm⁻¹, with the largest move of an atom taken as 0.1 Å, the first-order changes of length include +0.03 Å for Si–S (2.14 Å long) and +0.04 to +0.06 Å for Si–Se (2.28 Å long).", "With a least direct gap of only 2.49 eV in r²SCAN+rVV10, the Raman strengths are rough, and in our test a gap of 1.2 eV gave ZnO the wrong strongest line. They grow fast as a gap narrows, so any error in the gap shows in them, and a laser of 2.33 eV that is near the real gap, or above it, gives other strengths, by resonance.", "Polar modes are given at their transverse frequencies, with only the Raman area that is scattered within about 15 cm⁻¹ of those. Their longitudinal and oblique waves scatter at other frequencies, up to 566 cm⁻¹, and are left out of the lines, the total and the shares."]}, "run_times": {"this_property": ["r²SCAN+rVV10 finite-difference Γ-point phonons with their ground state (6 atoms, 120 k-points): 58 s on 16 vCPUs (AMD EPYC).", "r²SCAN DFPT permittivity and Born charges with their ground state (6 atoms, 120 k-points, further k-points of its own for the field's response): 11 s on 16 vCPUs (AMD EPYC).", "r²SCAN DFPT Raman tensors and χ⁽²⁾ with their ground state (6 atoms, 4×4×4 k-mesh, further k-points of its own for the field's response): 47 s on 16 vCPUs (AMD EPYC).", "Together these used 31 vCPU-minutes."]}}